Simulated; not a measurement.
{"title": "The residual resistivity of Al3Zr (L12) with vacancies on sites of Zr, 5.8 for each 100 of all its sites, which is 23% of its Zr sites", "composition, at.%": {"Zr": 20.4, "Al": 79.6}, "the perfect crystal": "Al3Zr (L12), Pm-3m (221)", "series": ["The residual resistivity of Al3Zr (L12) with vacancies on sites of Zr", "The residual resistivity of Al3Zr (L12) with defects, about 6 for each 100 of all the crystal's sites", "The residual resistivity of aluminides with vacancies on sites of the other element, about 6 for each 100 of all the crystal's sites"], "method": "The Kubo–Greenwood formula, summed by our own script on the levels and velocities of plane-wave PAW DFT in VASP 6.6.1, in r²SCAN, PBEsol and LDA, all on structures that PBEsol relaxed at 400 eV on 2×2×2 k-points. Each method has one self-consistent run on each cell, on 8 other inequivalent k-points, at 400 eV, with a Gaussian smearing of 0.1 eV and the PBE PAW datasets Al and Zr_sv. The runs have no spin, and no moments were tried. A periodic cell conducts perfectly by itself, so each one's conductivity, as a mean over directions, was summed with an added scattering rate η of 0.1 to 0.5 eV (a Lorentzian's half width), and fitted to 1/(ρ + aη) + cη. The result is the cells' mean ρ, and the extrapolation is our own. The atoms are at rest, so it leaves out phonons, as well as grain boundaries, surfaces, spin–orbit coupling and localisation beyond the cell.", "structures found by": "Three supercells of different shapes each had 52 Zr and 156 Al sites. In each, 12 random Zr atoms were taken out. Each cell was shaken and relaxed on the learned potential PET-MAD, and PBEsol then relaxed its atoms and its cell. The disorder is frozen in, and wasn't annealed. We didn't calculate whether the crystal would hold so much, or would hold it in this form, so a real film may instead have other defects, clusters or a second phase.", "our tests": "We compared about 680 of our results with about 3 defects for each 100 sites, in PBEsol, with the dilute limit by another method and program, which they needn't match exactly. In hosts with ample carriers, about 530 defects with no spin gave a median of 0.99 times that limit, with four fifths between 0.78 and 1.22 times, and all between 0.3 and 2.5. Another 70 weak scatterers, whose limit is under 5 µΩ·cm, gave 0.8 to 2.3 times, and 34 that were run with spin 0.2 to 1.9. In semimetals and other hosts with few carriers, 46 gave 0.1 to 3.3 times. That leaves out the cases that we call unresolved and ten whose guests lay in another place, and no larger amount was compared. The functionals share these errors, so their spread is no bound on them.", "lab check": "This method narrowly passed its lab check on crystals. r²SCAN (or PBEsol, for three with moments) was off by a factor of 1.32 on average, where our limit for passing is 1.35, against the measured residual resistivities of 21 crystals with 2 to 26% of vacancies or solutes. It gave 0.6 to 1.3 times the measured value, but 3.5 times for one nitride whose perfect crystal is unstable. It put in the right order all ten pairs that differ only in amount, and whose measured values differ by over 20%. None had interstitials or exchanged atoms, and none was of NiAl, TiN, Ru, Mo, Rh or Ir.", "results": {"r²SCAN": {"the residual resistivity, in µΩ·cm": 86.7, "the same from each cell alone, µΩ·cm": [89.9, 80.7, 89.3], "the same from η of 0.2 to 0.6 eV, µΩ·cm": 91.5, "the same for the perfect crystal, which should give zero, µΩ·cm": 0.6, "states at the Fermi level, per eV and atom": 0.3, "the perfect crystal's states there": 0.39}, "PBEsol": {"the residual resistivity, in µΩ·cm": 85.0, "the same from each cell alone, µΩ·cm": [87.9, 79.2, 87.9], "the same from η of 0.2 to 0.6 eV, µΩ·cm": 89.6, "the same for the perfect crystal, which should give zero, µΩ·cm": 0.7, "states at the Fermi level, per eV and atom": 0.33, "the perfect crystal's states there": 0.42}, "LDA": {"the residual resistivity, in µΩ·cm": 84.9, "the same from each cell alone, µΩ·cm": [87.7, 79.1, 87.8], "the same from η of 0.2 to 0.6 eV, µΩ·cm": 89.6, "the same for the perfect crystal, which should give zero, µΩ·cm": 0.7, "states at the Fermi level, per eV and atom": 0.33, "the perfect crystal's states there": 0.42}}, "the methods' range, as % of their mean": 2, "the resistivity over the number of defects for each 100 of all the sites, µΩ·cm": {"r²SCAN": 15, "PBEsol": 15, "LDA": 15}, "each element's rough share of the states at the Fermi level within the atoms' spheres, in r²SCAN, %": {"Zr": 64, "Al": 36}, "the relaxed cells, in PBEsol": {"density, g/cm³": 3.8, "the perfect crystal's density, g/cm³": 4.23, "swelling over the perfect crystal with as many sites, % by volume (unsure by 0.5 points or more)": -2.4, "the largest principal strain of any cell against the perfect crystal, at equal volumes, % (unsure by up to 2 points)": 0.1, "rms move of the atoms from their sites, Å": 0.08, "shortest and typical distance from an atom of the first element to the nearest of the second, Å": {"Zr–Zr": [3.96, 4.01], "Zr–Al": [2.8, 2.84], "Al–Al": [2.69, 2.78]}}, "the first cell": {"vectors, Å": [[0.001, -12.136, -8.083], [-0.014, -8.093, 12.128], [-16.158, -0.008, 0.014]], "atoms, Å": [["Al", -12.09, -14.18, 2.05], ["Al", -10.02, -16.19, 2.04], ["Al", -9.99, -14.25, 0.04], ["Al", -12.09, -14.18, 6.09], ["Al", -9.99, -16.18, 6.08], ["Al", -9.99, -14.26, 4.05], ["Al", -12.1, -10.05, -1.96], ["Al", -10.08, -12.13, -2.0], ["Al", -10.02, -10.02, -4.05], ["Al", -12.11, -10.07, 2.01], ["Al", -10.08, -12.12, 2.04], ["Al", -10.13, -10.04, 0.02], ["Al", -12.13, -10.04, 6.18], ["Al", -10.0, -12.16, 6.18], ["Al", -10.06, -10.03, 4.08], ["Al", -12.14, -10.06, 10.01], ["Al", -10.02, -4.09, -2.11], ["Al", -10.09, -10.12, 8.11], ["Al", -12.1, -6.14, -1.96], ["Al", -10.06, -8.08, -2.04], ["Al", -9.97, -6.13, -4.04], ["Al", -12.11, -6.14, 1.97], ["Al", -10.1, -8.1, 2.03], ["Al", -10.11, -6.16, -0.01], ["Al", -12.13, -6.16, 6.18], ["Al", -10.09, -8.09, 6.13], ["Al", -10.05, -6.16, 4.07], ["Al", -12.12, -18.28, 1.94], ["Al", -10.13, -8.08, 10.03], ["Al", -10.04, -6.04, 8.12], ["Al", -12.12, -2.05, 2.01], ["Al", -10.11, -4.09, 2.02], ["Al", -10.09, -2.03, -0.05], ["Al", -12.1, -14.18, -2.01], ["Al", -10.04, -16.2, -1.95], ["Al", -10.1, -14.18, -4.03], ["Al", -12.09, -10.1, -6.06], ["Al", -10.06, -12.11, -6.07], ["Al", -10.01, -18.11, 4.04], ["Al", -8.07, -14.26, 2.07], ["Al", -6.1, -16.16, 2.11], ["Al", -6.13, -14.24, 0.03], ["Al", -8.07, -14.21, 6.09], ["Al", -6.11, -16.14, 6.04], ["Al", -6.11, -14.23, 4.06], ["Al", -8.06, -10.07, -2.08], ["Al", -6.04, -12.14, -2.06], ["Al", -6.07, -10.07, -4.06], ["Al", -8.07, -10.05, 2.1], ["Al", -6.01, -12.17, 2.16], ["Al", -6.06, -10.13, 0.02], ["Al", -8.09, -10.11, 6.08], ["Al", -6.1, -12.18, 6.03], ["Al", -6.07, -10.12, 4.06], ["Al", -8.09, -10.16, 10.05], ["Al", -6.16, -4.08, -2.12], ["Al", -6.12, -10.19, 8.08], ["Al", -8.08, -6.09, -2.1], ["Al", -6.14, -8.07, -2.13], ["Al", -6.19, -14.18, 8.06], ["Al", -8.09, -6.15, 2.07], ["Al", -6.09, -8.1, 2.09], ["Al", -6.1, -6.08, -0.01], ["Al", -8.08, -6.08, 6.08], ["Al", -6.13, -8.09, 6.03], ["Al", -6.14, -6.12, 4.06], ["Al", -8.08, -18.09, 2.07], ["Al", -6.09, -8.07, 10.13], ["Al", -6.15, -5.96, 8.12], ["Al", -8.07, -2.0, 2.03], ["Al", -6.06, -4.05, 2.05], ["Al", -6.06, -2.02, 0.0], ["Al", -8.07, -14.2, -1.96], ["Al", -6.13, -16.17, -1.98], ["Al", -6.01, -14.12, -4.03], ["Al", -8.05, -10.0, -6.08], ["Al", -6.0, -12.12, -6.0], ["Al", -6.1, -18.06, 4.07], ["Al", -4.08, -14.2, 2.16], ["Al", -2.11, -16.18, 2.1], ["Al", -2.09, -14.14, 0.03], ["Al", -4.09, -14.17, 5.93], ["Al", -2.14, -16.17, 5.97], ["Al", -2.11, -14.16, 4.05], ["Al", -4.07, -10.17, -2.09], ["Al", -2.1, -12.14, -2.07], ["Al", -2.11, -10.17, -4.05], ["Al", -4.06, -10.15, 2.11], ["Al", -2.12, -12.15, 2.13], ["Al", -2.08, -10.15, 0.01], ["Al", -4.05, -10.15, 6.03], ["Al", -2.12, -12.14, 5.97], ["Al", -2.07, -10.14, 4.07], ["Al", -4.05, -10.13, 10.09], ["Al", -1.95, -4.05, -1.97], ["Al", -1.99, -10.08, 8.07], ["Al", -4.07, -6.05, -2.04], ["Al", -2.04, -8.09, -2.02], ["Al", -2.06, -14.15, 8.06], ["Al", -4.05, -6.07, 2.02], ["Al", -2.04, -8.1, 2.03], ["Al", -1.99, -6.02, 0.0], ["Al", -4.07, -6.08, 6.1], ["Al", -1.99, -8.1, 6.14], ["Al", -2.0, -6.07, 4.05], ["Al", -4.07, -18.11, 2.1], ["Al", -1.98, -8.09, 10.06], ["Al", -2.0, -6.11, 8.11], ["Al", -4.04, -1.99, 2.07], ["Al", -1.99, -4.05, 1.98], ["Al", -1.97, -2.06, 0.0], ["Al", -4.07, -14.12, -2.05], ["Al", -2.03, -16.18, -2.02], ["Al", -2.07, -14.12, -4.05], ["Al", -4.07, -10.06, -6.09], ["Al", -2.1, -12.13, -6.02], ["Al", -2.1, -18.17, 4.03], ["Al", -0.03, -14.15, 2.06], ["Al", -14.14, -16.2, 2.0], ["Al", -14.14, -14.15, 0.02], ["Al", -0.03, -14.17, 6.03], ["Al", -14.16, -16.2, 6.08], ["Al", -14.13, -14.16, 4.06], ["Al", -0.02, -10.12, -2.03], ["Al", -14.12, -12.13, -2.0], ["Al", -14.13, -10.11, -4.02], ["Al", -0.02, -10.12, 2.03], ["Al", -14.11, -12.13, 2.04], ["Al", -14.09, -10.09, 0.01], ["Al", -16.16, -10.05, 6.16], ["Al", -14.13, -12.13, 6.1], ["Al", -14.12, -10.08, 4.08], ["Al", -16.16, -10.1, 10.09], ["Al", -14.19, -4.06, -1.96], ["Al", -14.17, -10.05, 8.11], ["Al", -0.01, -6.04, -1.95], ["Al", -14.1, -8.11, -1.94], ["Al", -14.14, -6.09, -4.01], ["Al", -16.16, -6.03, 1.96], ["Al", -14.09, -8.1, 1.97], ["Al", -14.14, -6.09, 0.0], ["Al", -16.15, -6.16, 6.17], ["Al", -14.16, -8.1, 6.2], ["Al", -14.14, -6.1, 4.06], ["Al", -0.01, -18.28, 1.94], ["Al", -14.16, -8.11, 10.02], ["Al", -14.15, -6.16, 8.1], ["Al", -0.01, -2.08, 1.97], ["Al", -14.17, -4.06, 1.95], ["Al", -14.19, -2.07, -0.01], ["Al", -0.02, -14.14, -2.04], ["Al", -14.14, -4.08, 6.1], ["Al", -14.14, -14.19, -4.04], ["Al", -0.04, -10.11, -6.07], ["Al", -14.14, -12.16, -6.07], ["Al", -14.14, -18.26, 4.02], ["Zr", -12.11, -16.17, 0.01], ["Zr", -12.15, -16.2, 4.05], ["Zr", -12.1, -12.14, -4.05], ["Zr", -12.09, -12.15, 0.02], ["Zr", -12.11, -12.15, 4.08], ["Zr", -12.12, -12.17, 8.09], ["Zr", -12.14, -8.1, -4.03], ["Zr", -12.12, -8.08, 4.07], ["Zr", -12.09, -4.06, -0.02], ["Zr", -12.13, -4.07, 4.07], ["Zr", -12.09, -8.09, 12.12], ["Zr", -8.09, -12.14, -4.04], ["Zr", -8.07, -12.14, 0.03], ["Zr", -8.14, -12.09, 4.05], ["Zr", -8.05, -8.13, 0.01], ["Zr", -8.04, -8.09, 8.11], ["Zr", -8.08, -4.03, 0.01], ["Zr", -8.1, -4.06, 4.03], ["Zr", -8.08, -0.02, 0.0], ["Zr", -4.05, -16.19, -0.01], ["Zr", -4.09, -12.14, 0.03], ["Zr", -4.06, -12.14, 8.07], ["Zr", -4.02, -8.07, -4.03], ["Zr", -4.06, -8.08, -0.01], ["Zr", -4.04, -8.06, 4.07], ["Zr", -4.07, -8.08, 8.12], ["Zr", -4.07, -4.05, -0.01], ["Zr", -4.04, -4.07, 4.06], ["Zr", -4.08, -8.1, 12.11], ["Zr", -0.03, -16.14, 0.0], ["Zr", -16.15, -16.22, 4.05], ["Zr", -16.15, -12.14, -4.04], ["Zr", -0.02, -12.15, 0.02], ["Zr", -16.14, -12.12, 4.07], ["Zr", -0.02, -12.18, 8.07], ["Zr", -0.02, -8.09, -4.06], ["Zr", -0.04, -8.13, 0.01], ["Zr", -0.01, -8.09, 4.04], ["Zr", -16.15, -4.07, 4.07], ["Zr", -0.01, -12.13, -8.07]]}, "run_times": ["relaxations with the learned potential PET-MAD, and not DFT, 4 runs (196 to 208 atoms): 19 to 39 s each on 4 vCPUs (AMD EPYC, Intel Xeon).", "PBEsol relaxation, in VASP, 4 runs (196 to 208 atoms): 757 to 1,498 s each on 32 vCPUs (AMD EPYC).", "r²SCAN single point with optical matrix elements, in VASP, 6 runs (196 to 208 atoms): 1,355 to 2,527 s each on 32 vCPUs (AMD EPYC, Intel Xeon).", "PBEsol single point with optical matrix elements, in VASP, 6 runs (196 to 208 atoms): 952 to 1,502 s each on 32 vCPUs (AMD EPYC, Intel Xeon).", "LDA single point with optical matrix elements, in VASP, 6 runs (196 to 208 atoms): 703 to 1,324 s each on 32 vCPUs (AMD EPYC, Intel Xeon)."]}